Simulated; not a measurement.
{"formula": "Zr6NiGa2", "space_group": "P-62m", "property": "Bader charges", "method": {"name": "r²SCAN, with Bader's analysis of the density", "program": "our DFT code", "known_error": "In our tests on over 100 crystals, our DFT code's and VASP's mean charges of an element differed by 0.01 e in the median, and by about 0.3 e at most, in perchlorates, where our DFT code's match a calculation with all the electrons."}, "notes": ["A Bader charge is not an oxidation state: in a salt it's usually smaller, and in an alloy it also counts how the atoms share the space.", "Our own script averages the atoms' charges, and gives any maximum of the density on a bond between two like atoms of a non-metal or metalloid to those atoms.", "Electrons between the atoms, as in an electride, count as an atom's unless the density has a maximum there."], "caution": "The crystal's structure or ground state is in some doubt; see the notes after the results.", "structure": {"cell": {"a": 7.804, "c": 3.401}, "sites": [["Zr", "3f", 0.4053, 0, 0], ["Zr", "3g", 0.7474, 0, 0.5], ["Ni", "1a", 0, 0, 0], ["Ga", "2d", "1/3", "2/3", 0.5]], "relaxed_in": "r²SCAN", "starting_structure": "a calculated one from the Materials Project"}, "values": {"mean_charges_e": {"Zr": 0.89, "Ni": -2.02, "Ga": -1.65}, "mean_basin_volumes_Å3": {"Zr": 18.3, "Ni": 21.0, "Ga": 24.4}}, "ground_state": {"method": "r²SCAN", "program": "our DFT code", "energy_above_hull_meV_per_atom": 11, "magnetic_order": "ferromagnetic", "kind_of_order_is_decided_in_this_method": false}, "notes_on_the_results": {"notes": ["The remaining notes are on the crystal's structure and ground state.", "The magnetic order is undecided, since the lowest states are too close to rank with confidence. DFT often gives a metal weak moments that the real one lacks, so this one's may not be real."]}, "run_times": {"this_property": ["Our DFT code, r²SCAN single point with Bader charges (9 atoms, 735 k-points, spin-polarised): 29 s on 16 vCPUs (AMD EPYC)."]}}